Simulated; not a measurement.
{"formula": "LaPb3", "space_group": "Pm-3m", "property": "electron–phonon coupling and superconductivity", "method": {"name": "Harmonic phonons and their coupling to the electrons by linear response in r²SCAN, without spin–orbit coupling, and then the isotropic Eliashberg equations, with an assumed μ* of 0.13, the conventional value (arXiv:cond-mat/9604124), which we take at the phonons' root mean square energy", "program": "dft", "known_error": "In our tests on 39 superconductors it gave 0.3 to 5.5 times the measured transition temperature, and typically 1.3 times, on 20 its λ was typically 1.5 times the value inferred from experiment, and a few metals that hardly superconduct, or don't, got transitions of up to 12 K."}, "notes": ["The mesh of phonons stands for a supercell 15 Å wide. The electrons' smearing of 0.4 eV, with which the phonons were calculated, can hide a weak charge-density wave. For the sums over the Fermi surface, the phonons and their coupling were interpolated onto a much denser mesh.", "Spin–orbit coupling is left out, which may matter with Pb.", "Our own script gets the gap at 0 K, which is Δ and not 2Δ, from the isotropic transition by Mitrović's fit, the coherence length from that gap, and the penetration depth from λ and the plasma energy, as means over directions for a crystal without defects."], "caution": "The crystal's structure or ground state is in some doubt; see the notes after the results.", "structure": {"cell": {"a": 4.948}, "sites": [["La", "1a", 0, 0, 0], ["Pb", "3c", 0, 0.5, 0.5]], "relaxed_in": "r²SCAN", "starting_structure": "a measured one from the Crystallography Open Database"}, "values": {"electron_phonon_coupling_lambda": 0.88, "lambda_by_the_element_that_moves": {"La": 0.2, "Pb": 0.69}, "three_lowest_branches_share_of_lambda_percent": 33, "most_strongly_coupled_share_of_the_zone_that_gives_half_of_lambda_percent": 47, "superconducting_temperature_K": 3.7, "superconducting_temperature_at_other_mu_star_K": {"0.10": 4.6, "0.16": 2.9}, "superconducting_temperature_anisotropic_K": 3.8, "superconducting_temperature_by_mcmillans_formula_K": 3.8, "superconducting_temperature_by_allen_and_dynes_formula_K": 4.0, "superconducting_gap_meV": 0.6, "gap_spread_percent": 16, "london_penetration_depth_nm": 41, "coherence_length_nm": 160, "sommerfeld_coefficient_with_phonon_enhancement_mJ_per_K2_per_mol_of_formula_units": 12, "states_of_both_spins_at_fermi_level_per_eV_per_atom": 0.68, "plasma_energy_eV": 6.6, "root_mean_square_fermi_speed_1e6_m_per_s": 0.86, "coupling_weighted_logarithmic_mean_phonon_energy_meV": 7.0, "coupling_weighted_root_mean_square_phonon_energy_meV": 7.9, "lambda_times_mean_square_phonon_energy_meV2": 55, "phonon_energy_below_which_half_of_lambda_lies_meV": 7.0, "highest_phonon_energy_meV": 14}, "measured": ["The measured superconducting critical temperature is 4.18 K (quoted by Maiwald and Aronson, arXiv:2109.14716, 2021).", "Measured: superconducting temperature 4.05 K (Cu3Au type).", "Measured: superconducting temperature 4.1 K (AuCu3 type)."], "ground_state": {"method": "r²SCAN", "program": "dft", "energy_above_hull_meV_per_atom": 0, "magnetic_order": "none"}, "notes_on_the_results": {"notes": ["The anisotropic transition temperature is from equations that let the gap vary over the Fermi surface, and follow the density of states away from the Fermi level. At a quarter of that temperature, the middle 90% of the states at the Fermi level have gaps of 0.55 to 0.64 meV, a spread of 16% of their mean.", "With an eighth of the points on the mesh for the Fermi surface, λ comes out within 1%, and the transition within 0.1 K. The full mesh's density of states is within 3% of the converged one. The phonons' own mesh wasn't refined. The phonons were calculated directly at none of the wavevectors that would double the primitive cell, so an instability there could be missed.", "The remaining notes are on the crystal's structure and ground state.", "Spin–orbit coupling takes the ground state's density of states at the Fermi level from 0.74 to 0.94 per eV per atom. So large a change may come from a sharp peak, and is then unreliable."]}, "run_times": {"this_property": ["r²SCAN single point (4 atoms, 5×5×5 k-mesh): 3 s on 4 vCPUs (Intel Xeon).", "r²SCAN relaxation, 2 runs (4 atoms, 3 steps): 6 s (500 k-points) and 8 s (2,048 k-points) on 4 vCPUs (Intel Xeon).", "r²SCAN DFPT electron–phonon coupling with its ground state, Boltzmann resistivity and Eliashberg equations (4 atoms, 9×9×9 k-mesh, 3×3×3 q-mesh, 20×20×20 fine k- and q-mesh): 6.8 min on 16 vCPUs (Intel Xeon).", "Together these used 1.8 vCPU-hours."]}}